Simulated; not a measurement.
{"formula": "BaLaF5", "space_group": "C2/c", "property": "band gap", "method": {"name": "HSE06, without phonons or spin–orbit coupling, but for the values that name the coupling", "program": "dft"}, "notes": ["Coordinates of k are in the reciprocal axes of the conventional cell."], "structure": {"cell": {"a": 4.532, "b": 16.768, "c": 6.095, "beta": 92.68}, "sites": [["Ba", "4e", 0, 0.1775, 0.25], ["La", "4e", 0, 0.4241, 0.25], ["F", "4e", 0, 0.8734, 0.25], ["F", "8f", 0.0091, 0.3107, 0.0009], ["F", "8f", 0.2341, 0.4604, 0.6021]], "relaxed_in": "r²SCAN", "starting_structure": "a calculated one, made by putting other elements into a structure from the Materials Project or the Crystallography Open Database and relaxing it with the learned potential PET-OMat"}, "values": {"band_gap_eV": 9.27, "gap_type": "indirect", "valence_top_at": "zone-boundary point k = (0, 1, 0)", "conduction_bottom_at": "Γ", "least_direct_gap_eV": 9.32, "least_direct_gap_at": "Γ", "band_gap_with_spin_orbit_eV": 9.21}, "ground_state": {"method": "r²SCAN", "program": "dft", "energy_above_hull_meV_per_atom": 30, "band_gap_eV": 7.49, "magnetic_order": "none"}, "notes_on_the_results": {"notes": ["The gap with spin–orbit coupling is HSE06's, less the 0.06 eV that the coupling takes from the gap in r²SCAN on this structure."], "on_the_method": {"known_error": "In our tests on 19 halides to which it gave over 6 eV, HSE06 was 2 eV narrower than the measured gap on average."}}, "run_times": {"this_property": ["HSE06 single point with band energies (14 atoms, 36 k-points, bands at 6 k-points): 25 s on 16 vCPUs (AMD EPYC).", "r²SCAN+SOC single point with band energies (14 atoms, 40 k-points, with a search for the band edges over many further k-points): 16 s on 16 vCPUs (AMD EPYC).", "Together these used 11 vCPU-minutes.", "Of these, the runs added for a study of the band edges with spin–orbit coupling (methods run: r²SCAN+SOC) used 4.3 vCPU-minutes.", "A calculation may also rest on runs that weren't added for it."]}}